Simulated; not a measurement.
{"formula": "Gd2C2BrCl", "space_group": "Cm", "property": "one free layer's structure and bands, and the energy to peel it off the crystal", "method": {"name": "r²SCAN+rVV10", "program": "dft", "known_error": "Layers with moments or a Hubbard U are all but untested against measurement, and in our tests of r²SCAN+rVV10 on others its exfoliation energies lay within the wide scatter of measurements for three crystals and 35% under the one measurement for a fourth, and of gapless layers only graphene has been compared, whose work function it put 0.3 eV too low."}, "notes": ["The layer is polar, so its work functions are for its lower face and then its upper one, by the heights in its structure.", "The layer's values leave out spin–orbit coupling.", "The free layer keeps the order of spins that it has within the crystal, and no other was tried.", "Without a Hubbard U, r²SCAN can turn an insulating oxide or halide with moments into a metal, so the real layer may have a gap.", "The shortest contact between the crystal's layers is Br–Cl.", "The layer was relaxed with about 14 Å of vacuum between its images, keeping its symmetry, and wasn't tested for distortions or unstable vibrations. Its cell is converged to about 0.3% by its stress, with any steps made between relaxations in fixed cells.", "The space group and the ground state are the bulk crystal's, as are the sizes of the errors in the later notes, though their warnings about the method hold for the layer too.", "The remaining notes are on the crystal's structure and ground state.", "Without a U, r²SCAN+rVV10 can turn an insulating oxide or halide with moments into a metal."], "caution": "Some of these results are doubtful; see the notes after them.", "structure": {"free_layer": {"layer_group_in_its_standard_setting": "cm11", "cell": {"a": 3.808, "b": 6.969, "gamma": 90.0}, "columns": ["element", "x", "y", "height_Å", "moment_within_its_sphere_μB"], "atoms": [["Gd", 0.0, 0.0224, -1.592, 6.89], ["Gd", 0.5, 0.5224, -1.592, -6.89], ["Gd", 0.0, 0.2735, 1.392, -6.9], ["Gd", 0.5, 0.7735, 1.392, 6.9], ["C", 0.0, 0.7266, -0.474, -0.03], ["C", 0.5, 0.2266, -0.474, 0.03], ["C", 0.0, 0.5695, 0.276, 0.03], ["C", 0.5, 0.0695, 0.276, -0.03], ["Br", 0.0, 0.9317, 3.285, -0.01], ["Br", 0.5, 0.4317, 3.285, 0.01], ["Cl", 0.0, 0.3671, -3.285, 0.01], ["Cl", 0.5, 0.8671, -3.285, -0.01]], "relaxed_in": "r²SCAN+rVV10"}, "bulk_crystal": {"cell": {"a": 6.969, "b": 3.808, "c": 9.633, "beta": 94.96}, "sites": [["Gd", "2a", 0, 0, 0], ["Gd", "2a", 0.2881, 0, 0.3107], ["C", "2a", 0.5701, 0, 0.1944], ["C", "2a", 0.7177, 0, 0.1161], ["Br", "2a", 0.3179, 0, 0.8032], ["Cl", "2a", 0.9648, 0, 0.4864]], "relaxed_in": "r²SCAN+rVV10", "starting_structure": "a calculated one from the Open Quantum Materials Database"}}, "values": {"exfoliation_energy_meV_per_Å2": 14.1, "exfoliation_energy_meV_per_atom": 31, "layer_band_gap_eV": 0.0, "layer_states_at_fermi_level_per_eV_per_atom": 0.27, "layer_band_overlap_eV": 0.46, "layer_work_function_eV": [4.61, 4.63], "layer_step_in_vacuum_level_eV": 0.02, "layer_magnetic_order": "antiferromagnetic", "layer_thickness_between_outermost_nuclei_Å": 6.57, "layer_strain_when_freed_percent": 0.0, "layer_spacing_in_the_crystal_Å": 9.6, "shortest_contact_between_layers_Å": 3.75}, "ground_state": {"method": "r²SCAN+rVV10", "program": "dft", "energy_above_hull_meV_per_atom": 1, "magnetic_order": "antiferromagnetic"}, "notes_on_the_results": {"notes": ["The layer's bands overlap only slightly, and the method makes gaps too narrow, so the real layer may have one.", "The cell given is the layer's magnetic one, with 2 times the area of its chemical cell.", "The remaining notes are on the crystal's structure and ground state.", "r²SCAN+rVV10 can choose the wrong magnetic order in a metal."]}, "run_times": {"this_property": ["r²SCAN+rVV10 single point, 7 runs (12 atoms, spin-polarised): from 17 s (120 k-points, cell with vacuum) to 97 s (840 k-points) on 16 vCPUs, summing to 7.8 min.", "r²SCAN+rVV10 relaxation in a fixed cell, 3 runs (12 atoms, 120 k-points, spin-polarised, cell with vacuum): from 26 s to 80 s (both of those: 5 steps) on 16 vCPUs, summing to 2.5 min.", "r²SCAN+rVV10 single point with band energies, 3 runs (12 atoms, 120 k-points, spin-polarised, cell with vacuum): from 36 s (bands at 33 k-points) to 56 s (bands at 135 k-points) on 16 vCPUs (AMD EPYC), summing to 2.3 min.", "Together these used 3.4 vCPU-hours."]}}